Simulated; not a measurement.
{"formula": "Hg3HfSe2Cl6", "space_group": "P2_1/c", "property": "electric field gradients and quadrupole couplings", "method": {"name": "r²SCAN+rVV10", "program": "dft", "known_error": "These runs use's own PAW data, which differ from the ground state's."}, "notes": ["The gradients are for atoms at rest. Vzz is the tensor's principal value of largest size. A coupling is the size of eQVzz/h, for the isotope's tabulated quadrupole moment Q (Stone, IAEA, INDC(NDS)-0833, 2021). A site's number counts its element's sites in the structure's order.", "Spin–orbit coupling is left out, which can move the gradients at and beside Hg and Hf. In our tests it moved some heavy elements' by next to nothing, and Bi's in Bi₂Se₃ by over half.", "The remaining notes are on the crystal's structure and ground state.", "The gap of a halide in r²SCAN+rVV10 is typically 25 to 35% too narrow, by our tests."], "structure": {"cell": {"a": 6.525, "b": 7.512, "c": 13.135, "beta": 92.38}, "sites": [["Hg", "2a", 0, 0, 0], ["Hg", "4e", 0.0027, 0.1978, 0.2644], ["Hf", "2d", 0.5, 0, 0.5], ["Se", "4e", 0.1891, 0.539, 0.67], ["Cl", "4e", 0.1804, 0.6462, 0.9417], ["Cl", "4e", 0.3515, 0.0572, 0.6653], ["Cl", "4e", 0.3646, 0.2175, 0.9319]], "relaxed_in": "r²SCAN+rVV10", "starting_structure": "a measured one from the Crystallography Open Database"}, "values": {"sites": {"Hg1": {"Vzz_1e21_V_per_m2": -54.7, "asymmetry": 0.04, "Vzz_axis": "towards a neighbouring Se", "isotope": "201Hg", "quadrupole_coupling_size_MHz": 512, "highest_NQR_line_MHz": 256}, "Hg2": {"Vzz_1e21_V_per_m2": -59.3, "asymmetry": 0.07, "Vzz_axis": "towards a neighbouring Se", "isotope": "201Hg", "quadrupole_coupling_size_MHz": 555, "highest_NQR_line_MHz": 278}, "Hf": {"Vzz_1e21_V_per_m2": 2.49, "asymmetry": 0.63, "isotope": "177Hf", "quadrupole_coupling_size_MHz": 203, "highest_NQR_line_MHz": 41.6}, "Se": {"Vzz_1e21_V_per_m2": -12.4, "asymmetry": 0.21}, "Cl1": {"Vzz_1e21_V_per_m2": 6.82, "asymmetry": 0.46, "isotope": "35Cl", "quadrupole_coupling_size_MHz": 13.5, "highest_NQR_line_MHz": 6.98}, "Cl2": {"Vzz_1e21_V_per_m2": 6.58, "asymmetry": 0.35, "isotope": "35Cl", "quadrupole_coupling_size_MHz": 13.0, "highest_NQR_line_MHz": 6.62}, "Cl3": {"Vzz_1e21_V_per_m2": 6.24, "asymmetry": 0.18, "isotope": "35Cl", "quadrupole_coupling_size_MHz": 12.3, "highest_NQR_line_MHz": 6.2}}}, "ground_state": {"method": "r²SCAN+rVV10", "program": "dft", "energy_above_hull_meV_per_atom": 0, "magnetic_order": "none"}, "notes_on_the_results": {"notes": ["We haven't compared a gradient at Hg1 and Hg2 with measurement, so the known error doesn't cover it."]}, "run_times": {"this_property": ["r²SCAN+rVV10 single point with electric field gradients (24 atoms, 64 k-points): 2.5 min on 4 vCPUs (Intel Xeon)."]}}